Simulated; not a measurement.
{"series": "Oxygen vacancies in whole cells of amorphous In–Ga–Zn oxides in which Zn is 5/6 of the cations", "what_changes": "how much of the rest is Ga, in place of In, and the rate of cooling where the members' names differ in it", "about": "These values are gathered from the members' own records, and the series may have further members that aren't given here. A pair of members is compared in the methods that have both. The methods disagree on it if two put it in opposite orders, each by more than any stated margin, and it's otherwise too close to tell if one is within that margin. Signs are counted likewise. A percentage is null where the mean size is within the margin. Agreement between methods doesn't show that they're right.", "quantities": [{"quantity": "the mean over cells of the level (+2/0) between a cell's lowest forms, from the conduction edge, in eV", "methods_and_checks": ["Plane-wave PAW DFT, in periodic amorphous cells of about 72 metal atoms that a learned potential quenched and r²SCAN relaxed. r²SCAN found the structures, and the hybrids are single points there. DD-PBE0 has 1/ε∞ of exact exchange, and HISS is a double range-separated hybrid. \"HSE06, relaxed\" is no single point, but has each structure converged again in HSE06. The hybrids ran only at each cell's weightiest sites and saddles, of which there are mostly 10 to 25. The ionised vacancy's lowest site is the lowest of a search with a short anneal, net of any lasting gain that was found in the glass, and without changes that span the cell, which can lie lower. A neutral form counts only if it keeps its electrons, though one that gives them to the conduction band may lie lower. The methods share their cells, so they can agree on a difference that is only the cells' scatter, and the margin is only about one standard error of a difference. A formation energy has the Fermi level at the same method's conduction edge, with the atoms at rest, counts O from ½O₂ and H from ½H₂, and has Kumagai and Oba's correction for a charge's images, as the mean over the cell's converged structures at that charge. The level is the Fermi level at which the lowest forms that were found at the two charges tie, wherever they lie in the cell. It's counted from that edge, so one in the gap is negative. We found no measured thermodynamic level or formation energy of this defect in an amorphous film, so those and their trends with composition are unchecked. In crystalline ZnO, each method makes the vacancy deep, with no stable +1 charge, as is observed. Its filled level's depth there was 32% (1.0 eV) less than its absorption peak's energy in HSE06, which misses our bar of 0.8 eV, and 9 to 11% less in DD-PBE0 and HISS. With no bar set, 53 neutral vacancies' filled levels in amorphous InGaZnO₄ were compared with the mean optical depths of states in two sorts of transistor, which were put down to vacancies only by comparison with DFT. On average HSE06's were 17 and 31% too shallow, DD-PBE0's 36 and 13% too deep, and HISS's within 15%. HSE06's gap of amorphous InGaZnO₄ is 21% under measured ones, and DD-PBE0's and HISS's are 8 to 9% over."], "members": [{"member": "In:Ga:Zn = 1:0:5, cooled at 30 K/ps", "note": "6 cells have it, and the standard error is about 0.08. In 1 of those cells it rests on a trap that is shallow in r²SCAN, and half or more of such forms ionised in a larger cell.", "r²SCAN": 0.55, "HSE06": 0.33, "DD-PBE0": 0.02, "HISS": 0.05, "HSE06, relaxed": 0.31}, {"member": "In:Ga:Zn = 0:1:5, cooled at 30 K/ps", "note": "7 cells have it, and the standard error is about 0.07.", "r²SCAN": 0.22, "HSE06": -0.02, "DD-PBE0": -0.48, "HISS": -0.36, "HSE06, relaxed": -0.04}], "agreement": {"margin": 0.12, "all methods": {"on_each_member's_sign": {"agree": 0, "disagree": 1, "too_close_to_tell": 1}, "on_each_pair's_order": {"agree": 1, "disagree": 0}}, "HSE06 against r²SCAN": {"on_each_member's_sign": {"agree": 1, "disagree": 0, "too_close_to_tell": 1}, "on_each_pair's_order": {"agree": 1, "disagree": 0}, "mean_difference": -0.23, "mean_absolute_difference_as_percent_of_the_mean_size": 59.7, "mean_absolute_difference_in_changes_between_members_as_percent_of_their_mean_size": 6.1}, "DD-PBE0 against r²SCAN": {"on_each_member's_sign": {"agree": 0, "disagree": 1, "too_close_to_tell": 1}, "on_each_pair's_order": {"agree": 1, "disagree": 0}, "mean_difference": -0.615, "mean_absolute_difference_as_percent_of_the_mean_size": 159.7, "mean_absolute_difference_in_changes_between_members_as_percent_of_their_mean_size": 51.5}, "HISS against r²SCAN": {"on_each_member's_sign": {"agree": 0, "disagree": 1, "too_close_to_tell": 1}, "on_each_pair's_order": {"agree": 1, "disagree": 0}, "mean_difference": -0.54, "mean_absolute_difference_as_percent_of_the_mean_size": 140.3, "mean_absolute_difference_in_changes_between_members_as_percent_of_their_mean_size": 24.2}, "HSE06, relaxed against r²SCAN": {"on_each_member's_sign": {"agree": 1, "disagree": 0, "too_close_to_tell": 1}, "on_each_pair's_order": {"agree": 1, "disagree": 0}, "mean_difference": -0.25, "mean_absolute_difference_as_percent_of_the_mean_size": 64.9, "mean_absolute_difference_in_changes_between_members_as_percent_of_their_mean_size": 6.1}}}, {"quantity": "the mean over cells of a cell's lowest formation energy at charge +2, with the Fermi level at the conduction edge, in eV", "methods_and_checks": ["Plane-wave PAW DFT, in periodic amorphous cells of about 72 metal atoms that a learned potential quenched and r²SCAN relaxed. r²SCAN found the structures, and the hybrids are single points there. DD-PBE0 has 1/ε∞ of exact exchange, and HISS is a double range-separated hybrid. \"HSE06, relaxed\" is no single point, but has each structure converged again in HSE06. The hybrids ran only at each cell's weightiest sites and saddles, of which there are mostly 10 to 25. The ionised vacancy's lowest site is the lowest of a search with a short anneal, net of any lasting gain that was found in the glass, and without changes that span the cell, which can lie lower. A neutral form counts only if it keeps its electrons, though one that gives them to the conduction band may lie lower. The methods share their cells, so they can agree on a difference that is only the cells' scatter, and the margin is only about one standard error of a difference. A formation energy has the Fermi level at the same method's conduction edge, with the atoms at rest, counts O from ½O₂ and H from ½H₂, and has Kumagai and Oba's correction for a charge's images, as the mean over the cell's converged structures at that charge. The level is the Fermi level at which the lowest forms that were found at the two charges tie, wherever they lie in the cell. It's counted from that edge, so one in the gap is negative. We found no measured thermodynamic level or formation energy of this defect in an amorphous film, so those and their trends with composition are unchecked. In crystalline ZnO, each method makes the vacancy deep, with no stable +1 charge, as is observed. Its filled level's depth there was 32% (1.0 eV) less than its absorption peak's energy in HSE06, which misses our bar of 0.8 eV, and 9 to 11% less in DD-PBE0 and HISS. With no bar set, 53 neutral vacancies' filled levels in amorphous InGaZnO₄ were compared with the mean optical depths of states in two sorts of transistor, which were put down to vacancies only by comparison with DFT. On average HSE06's were 17 and 31% too shallow, DD-PBE0's 36 and 13% too deep, and HISS's within 15%. HSE06's gap of amorphous InGaZnO₄ is 21% under measured ones, and DD-PBE0's and HISS's are 8 to 9% over."], "members": [{"member": "In:Ga:Zn = 1:0:5, cooled at 30 K/ps", "note": "6 cells have it, and the standard error is about 0.10.", "r²SCAN": 1.62, "HSE06": 1.81, "DD-PBE0": 2.45, "HISS": 2.72, "HSE06, relaxed": 1.85}, {"member": "In:Ga:Zn = 0:1:5, cooled at 30 K/ps", "note": "7 cells have it, and the standard error is about 0.13.", "r²SCAN": 2.43, "HSE06": 2.76, "DD-PBE0": 3.73, "HISS": 3.76, "HSE06, relaxed": 2.78}], "agreement": {"margin": 0.19, "all methods": {"on_each_member's_sign": {"agree": 2, "disagree": 0}, "on_each_pair's_order": {"agree": 1, "disagree": 0}}, "HSE06 against r²SCAN": {"on_each_member's_sign": {"agree": 2, "disagree": 0}, "on_each_pair's_order": {"agree": 1, "disagree": 0}, "mean_difference": 0.26, "mean_absolute_difference_as_percent_of_the_mean_size": 12.8, "mean_absolute_difference_in_changes_between_members_as_percent_of_their_mean_size": 17.3}, "DD-PBE0 against r²SCAN": {"on_each_member's_sign": {"agree": 2, "disagree": 0}, "on_each_pair's_order": {"agree": 1, "disagree": 0}, "mean_difference": 1.06, "mean_absolute_difference_as_percent_of_the_mean_size": 52.6, "mean_absolute_difference_in_changes_between_members_as_percent_of_their_mean_size": 58.0}, "HISS against r²SCAN": {"on_each_member's_sign": {"agree": 2, "disagree": 0}, "on_each_pair's_order": {"agree": 1, "disagree": 0}, "mean_difference": 1.21, "mean_absolute_difference_as_percent_of_the_mean_size": 60.0, "mean_absolute_difference_in_changes_between_members_as_percent_of_their_mean_size": 28.4}, "HSE06, relaxed against r²SCAN": {"on_each_member's_sign": {"agree": 2, "disagree": 0}, "on_each_pair's_order": {"agree": 1, "disagree": 0}, "mean_difference": 0.29, "mean_absolute_difference_in_changes_between_members_as_percent_of_their_mean_size": 14.8}}}, {"quantity": "the mean over cells of a cell's lowest formation energy at charge 0, with the Fermi level at the conduction edge, in eV", "methods_and_checks": ["Plane-wave PAW DFT, in periodic amorphous cells of about 72 metal atoms that a learned potential quenched and r²SCAN relaxed. r²SCAN found the structures, and the hybrids are single points there. DD-PBE0 has 1/ε∞ of exact exchange, and HISS is a double range-separated hybrid. \"HSE06, relaxed\" is no single point, but has each structure converged again in HSE06. The hybrids ran only at each cell's weightiest sites and saddles, of which there are mostly 10 to 25. The ionised vacancy's lowest site is the lowest of a search with a short anneal, net of any lasting gain that was found in the glass, and without changes that span the cell, which can lie lower. A neutral form counts only if it keeps its electrons, though one that gives them to the conduction band may lie lower. The methods share their cells, so they can agree on a difference that is only the cells' scatter, and the margin is only about one standard error of a difference. A formation energy has the Fermi level at the same method's conduction edge, with the atoms at rest, counts O from ½O₂ and H from ½H₂, and has Kumagai and Oba's correction for a charge's images, as the mean over the cell's converged structures at that charge. The level is the Fermi level at which the lowest forms that were found at the two charges tie, wherever they lie in the cell. It's counted from that edge, so one in the gap is negative. We found no measured thermodynamic level or formation energy of this defect in an amorphous film, so those and their trends with composition are unchecked. In crystalline ZnO, each method makes the vacancy deep, with no stable +1 charge, as is observed. Its filled level's depth there was 32% (1.0 eV) less than its absorption peak's energy in HSE06, which misses our bar of 0.8 eV, and 9 to 11% less in DD-PBE0 and HISS. With no bar set, 53 neutral vacancies' filled levels in amorphous InGaZnO₄ were compared with the mean optical depths of states in two sorts of transistor, which were put down to vacancies only by comparison with DFT. On average HSE06's were 17 and 31% too shallow, DD-PBE0's 36 and 13% too deep, and HISS's within 15%. HSE06's gap of amorphous InGaZnO₄ is 21% under measured ones, and DD-PBE0's and HISS's are 8 to 9% over."], "members": [{"member": "In:Ga:Zn = 1:0:5, cooled at 30 K/ps", "note": "6 cells have it, and the standard error is about 0.09.", "r²SCAN": 2.73, "HSE06": 2.48, "DD-PBE0": 2.49, "HISS": 2.83, "HSE06, relaxed": 2.47}, {"member": "In:Ga:Zn = 0:1:5, cooled at 30 K/ps", "note": "7 cells have it, and the standard error is about 0.08.", "r²SCAN": 2.86, "HSE06": 2.71, "DD-PBE0": 2.78, "HISS": 3.05, "HSE06, relaxed": 2.71}], "agreement": {"margin": 0.13, "all methods": {"on_each_member's_sign": {"agree": 2, "disagree": 0}, "on_each_pair's_order": {"agree": 0, "disagree": 0, "too_close_to_tell": 1}}, "HSE06 against r²SCAN": {"on_each_member's_sign": {"agree": 2, "disagree": 0}, "on_each_pair's_order": {"agree": 0, "disagree": 0, "too_close_to_tell": 1}, "mean_difference": -0.2, "mean_absolute_difference_as_percent_of_the_mean_size": 7.2, "mean_absolute_difference_in_changes_between_members_as_percent_of_their_mean_size": null}, "DD-PBE0 against r²SCAN": {"on_each_member's_sign": {"agree": 2, "disagree": 0}, "on_each_pair's_order": {"agree": 0, "disagree": 0, "too_close_to_tell": 1}, "mean_difference": -0.16, "mean_absolute_difference_as_percent_of_the_mean_size": 5.7, "mean_absolute_difference_in_changes_between_members_as_percent_of_their_mean_size": null}, "HISS against r²SCAN": {"on_each_member's_sign": {"agree": 2, "disagree": 0}, "on_each_pair's_order": {"agree": 0, "disagree": 0, "too_close_to_tell": 1}, "mean_difference": 0.145, "mean_absolute_difference_as_percent_of_the_mean_size": 5.2, "mean_absolute_difference_in_changes_between_members_as_percent_of_their_mean_size": null}, "HSE06, relaxed against r²SCAN": {"on_each_member's_sign": {"agree": 2, "disagree": 0}, "on_each_pair's_order": {"agree": 0, "disagree": 0, "too_close_to_tell": 1}, "mean_difference": -0.205, "mean_absolute_difference_as_percent_of_the_mean_size": 7.3, "mean_absolute_difference_in_changes_between_members_as_percent_of_their_mean_size": null}}}, {"quantity": "the mean over cells of the long-range barrier at charge +2, in eV", "methods_and_checks": ["Plane-wave PAW DFT, in periodic amorphous cells of about 72 metal atoms that a learned potential quenched and r²SCAN relaxed. r²SCAN found the structures, and the hybrids are single points there. DD-PBE0 has 1/ε∞ of exact exchange, and HISS is a double range-separated hybrid. \"HSE06, relaxed\" is no single point, but has each structure converged again in HSE06. The hybrids ran only at each cell's weightiest sites and saddles, of which there are mostly 10 to 25. The ionised vacancy's lowest site is the lowest of a search with a short anneal, net of any lasting gain that was found in the glass, and without changes that span the cell, which can lie lower. A neutral form counts only if it keeps its electrons, though one that gives them to the conduction band may lie lower. The methods share their cells, so they can agree on a difference that is only the cells' scatter, and the margin is only about one standard error of a difference. D is the diffusivity of one defect of charge +2 on a cell's network of hops, and the barrier is that of the lowest way across it. D is the vacancy's, as the net flow of O that it carries, and not a tracer's. D at the edge is for the Fermi level at the conduction edge, if the ionised vacancy freely becomes the cell's lowest neutral one, which is assumed not to move. That one's hops would raise it, and a lower neutral form would lower it. It leaves out the charge +1, and the change in vibrations between those two. We found no measured barrier or rate that is known to be this defect's, so these values are unchecked. Models of films' anneals and transistors' drift that were built on like calculations have missed their tests against measurements."], "members": [{"member": "In:Ga:Zn = 1:0:5, cooled at 30 K/ps", "note": "6 cells have it, and the standard error is about 0.10.", "r²SCAN": 1.24, "HSE06": 1.34, "DD-PBE0": 1.34, "HISS": 1.5, "HSE06, relaxed": 1.34}, {"member": "In:Ga:Zn = 0:1:5, cooled at 30 K/ps", "note": "7 cells have it, and the standard error is about 0.04.", "r²SCAN": 1.5, "HSE06": 1.57, "DD-PBE0": 1.59, "HISS": 1.67, "HSE06, relaxed": 1.58}], "agreement": {"margin": 0.15, "all methods": {"on_each_member's_sign": {"agree": 2, "disagree": 0}, "on_each_pair's_order": {"agree": 1, "disagree": 0}}, "HSE06 against r²SCAN": {"on_each_member's_sign": {"agree": 2, "disagree": 0}, "on_each_pair's_order": {"agree": 1, "disagree": 0}, "mean_difference": 0.085, "mean_absolute_difference_as_percent_of_the_mean_size": 6.2, "mean_absolute_difference_in_changes_between_members_as_percent_of_their_mean_size": 11.5}, "DD-PBE0 against r²SCAN": {"on_each_member's_sign": {"agree": 2, "disagree": 0}, "on_each_pair's_order": {"agree": 1, "disagree": 0}, "mean_difference": 0.095, "mean_absolute_difference_as_percent_of_the_mean_size": 6.9, "mean_absolute_difference_in_changes_between_members_as_percent_of_their_mean_size": 3.8}, "HISS against r²SCAN": {"on_each_member's_sign": {"agree": 2, "disagree": 0}, "on_each_pair's_order": {"agree": 1, "disagree": 0}, "mean_difference": 0.215, "mean_absolute_difference_as_percent_of_the_mean_size": 15.7, "mean_absolute_difference_in_changes_between_members_as_percent_of_their_mean_size": 34.6}, "HSE06, relaxed against r²SCAN": {"on_each_member's_sign": {"agree": 2, "disagree": 0}, "on_each_pair's_order": {"agree": 1, "disagree": 0}, "mean_difference": 0.09, "mean_absolute_difference_as_percent_of_the_mean_size": 6.6, "mean_absolute_difference_in_changes_between_members_as_percent_of_their_mean_size": 7.7}}}, {"quantity": "the mean over cells of the formation energy at charge +2 at the top of the lowest way of hops across a cell, with the Fermi level at the conduction edge, in eV", "methods_and_checks": ["Plane-wave PAW DFT, in periodic amorphous cells of about 72 metal atoms that a learned potential quenched and r²SCAN relaxed. r²SCAN found the structures, and the hybrids are single points there. DD-PBE0 has 1/ε∞ of exact exchange, and HISS is a double range-separated hybrid. \"HSE06, relaxed\" is no single point, but has each structure converged again in HSE06. The hybrids ran only at each cell's weightiest sites and saddles, of which there are mostly 10 to 25. The ionised vacancy's lowest site is the lowest of a search with a short anneal, net of any lasting gain that was found in the glass, and without changes that span the cell, which can lie lower. A neutral form counts only if it keeps its electrons, though one that gives them to the conduction band may lie lower. The methods share their cells, so they can agree on a difference that is only the cells' scatter, and the margin is only about one standard error of a difference. A formation energy has the Fermi level at the same method's conduction edge, with the atoms at rest, counts O from ½O₂ and H from ½H₂, and has Kumagai and Oba's correction for a charge's images, as the mean over the cell's converged structures at that charge. The level is the Fermi level at which the lowest forms that were found at the two charges tie, wherever they lie in the cell. It's counted from that edge, so one in the gap is negative. We found no measured barrier or rate that is known to be this defect's, so these values are unchecked. Models of films' anneals and transistors' drift that were built on like calculations have missed their tests against measurements."], "members": [{"member": "In:Ga:Zn = 1:0:5, cooled at 30 K/ps", "note": "6 cells have it, and the standard error is about 0.10.", "r²SCAN": 2.86, "HSE06": 3.15, "DD-PBE0": 3.8, "HISS": 4.23, "HSE06, relaxed": 3.18}, {"member": "In:Ga:Zn = 0:1:5, cooled at 30 K/ps", "note": "7 cells have it, and the standard error is about 0.13.", "r²SCAN": 3.93, "HSE06": 4.34, "DD-PBE0": 5.32, "HISS": 5.42, "HSE06, relaxed": 4.36}], "agreement": {"margin": 0.19, "all methods": {"on_each_member's_sign": {"agree": 2, "disagree": 0}, "on_each_pair's_order": {"agree": 1, "disagree": 0}}, "HSE06 against r²SCAN": {"on_each_member's_sign": {"agree": 2, "disagree": 0}, "on_each_pair's_order": {"agree": 1, "disagree": 0}, "mean_difference": 0.35, "mean_absolute_difference_as_percent_of_the_mean_size": 10.3, "mean_absolute_difference_in_changes_between_members_as_percent_of_their_mean_size": 11.2}, "DD-PBE0 against r²SCAN": {"on_each_member's_sign": {"agree": 2, "disagree": 0}, "on_each_pair's_order": {"agree": 1, "disagree": 0}, "mean_difference": 1.17, "mean_absolute_difference_as_percent_of_the_mean_size": 34.3, "mean_absolute_difference_in_changes_between_members_as_percent_of_their_mean_size": 42.1}, "HISS against r²SCAN": {"on_each_member's_sign": {"agree": 2, "disagree": 0}, "on_each_pair's_order": {"agree": 1, "disagree": 0}, "mean_difference": 1.43, "mean_absolute_difference_as_percent_of_the_mean_size": 42.1, "mean_absolute_difference_in_changes_between_members_as_percent_of_their_mean_size": 11.2}, "HSE06, relaxed against r²SCAN": {"on_each_member's_sign": {"agree": 2, "disagree": 0}, "on_each_pair's_order": {"agree": 1, "disagree": 0}, "mean_difference": 0.375, "mean_absolute_difference_as_percent_of_the_mean_size": 11.0, "mean_absolute_difference_in_changes_between_members_as_percent_of_their_mean_size": 10.3}}}, {"quantity": "the mean over cells of log10 of D, in cm²/s, at 300 °C", "methods_and_checks": ["Plane-wave PAW DFT, in periodic amorphous cells of about 72 metal atoms that a learned potential quenched and r²SCAN relaxed. r²SCAN found the structures, and the hybrids are single points there. DD-PBE0 has 1/ε∞ of exact exchange, and HISS is a double range-separated hybrid. \"HSE06, relaxed\" is no single point, but has each structure converged again in HSE06. The hybrids ran only at each cell's weightiest sites and saddles, of which there are mostly 10 to 25. The ionised vacancy's lowest site is the lowest of a search with a short anneal, net of any lasting gain that was found in the glass, and without changes that span the cell, which can lie lower. A neutral form counts only if it keeps its electrons, though one that gives them to the conduction band may lie lower. The methods share their cells, so they can agree on a difference that is only the cells' scatter, and the margin is only about one standard error of a difference. D is the diffusivity of one defect of charge +2 on a cell's network of hops, and the barrier is that of the lowest way across it. D is the vacancy's, as the net flow of O that it carries, and not a tracer's. D at the edge is for the Fermi level at the conduction edge, if the ionised vacancy freely becomes the cell's lowest neutral one, which is assumed not to move. That one's hops would raise it, and a lower neutral form would lower it. It leaves out the charge +1, and the change in vibrations between those two. We found no measured barrier or rate that is known to be this defect's, so these values are unchecked. Models of films' anneals and transistors' drift that were built on like calculations have missed their tests against measurements."], "members": [{"member": "In:Ga:Zn = 1:0:5, cooled at 30 K/ps", "note": "6 cells have it, and the standard error is about 0.8.", "r²SCAN": -11.6, "HSE06": -12.2, "DD-PBE0": -12.2, "HISS": -13.7, "HSE06, relaxed": -12.2}, {"member": "In:Ga:Zn = 0:1:5, cooled at 30 K/ps", "note": "7 cells have it, and the standard error is about 0.5.", "HSE06": -14.9, "DD-PBE0": -15.0, "HISS": -15.6, "HSE06, relaxed": -15.0}]}, {"quantity": "the mean over cells of log10 of D at the edge, in cm²/s, at 300 °C", "methods_and_checks": ["Plane-wave PAW DFT, in periodic amorphous cells of about 72 metal atoms that a learned potential quenched and r²SCAN relaxed. r²SCAN found the structures, and the hybrids are single points there. DD-PBE0 has 1/ε∞ of exact exchange, and HISS is a double range-separated hybrid. \"HSE06, relaxed\" is no single point, but has each structure converged again in HSE06. The hybrids ran only at each cell's weightiest sites and saddles, of which there are mostly 10 to 25. The ionised vacancy's lowest site is the lowest of a search with a short anneal, net of any lasting gain that was found in the glass, and without changes that span the cell, which can lie lower. A neutral form counts only if it keeps its electrons, though one that gives them to the conduction band may lie lower. The methods share their cells, so they can agree on a difference that is only the cells' scatter, and the margin is only about one standard error of a difference. D is the diffusivity of one defect of charge +2 on a cell's network of hops, and the barrier is that of the lowest way across it. D is the vacancy's, as the net flow of O that it carries, and not a tracer's. D at the edge is for the Fermi level at the conduction edge, if the ionised vacancy freely becomes the cell's lowest neutral one, which is assumed not to move. That one's hops would raise it, and a lower neutral form would lower it. It leaves out the charge +1, and the change in vibrations between those two. We found no measured barrier or rate that is known to be this defect's, so these values are unchecked. Models of films' anneals and transistors' drift that were built on like calculations have missed their tests against measurements."], "members": [{"member": "In:Ga:Zn = 1:0:5, cooled at 30 K/ps", "note": "6 cells have it, and the standard error is about 0.8.", "r²SCAN": -11.6, "HSE06": -12.2, "HSE06, relaxed": -12.2}, {"member": "In:Ga:Zn = 0:1:5, cooled at 30 K/ps", "note": "7 cells have it, and the standard error is about 1.2."}]}]}